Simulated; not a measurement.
{"formula": "TaOI2Cl", "space_group": "C2/m", "property": "relaxed structure and formation energy", "method": {"name": "r²SCAN+rVV10", "program": "dft", "known_error": "On crystals of molecules or chains in our tests, it missed measured formation enthalpies by 0.07 eV per atom and volumes by 3% on average. Its competing phases and elements may have used any of our builds. Put on one zero, their energies agreed within 0.13 meV per atom in nine of ten, but about one magnetic run in fifty ended in another state."}, "notes": ["The values with spin–orbit coupling rest on a further run, with no atom moved. All the others leave it out.", "The hull is built from a list of measured and predicted phases of these elements, in the same method. Most of those were relaxed by a learned potential and then loosely by DFT, which in a few left the potential's cell as it was.", "In our tests the cohesive energies of 22 transition metals missed by 0.4 eV per atom on average, and a compound carries its elements' errors in proportion.", "A label such as I1 counts that element's sites, in the structure's order.", "The formation energy is relative to bcc Ta, O₂ molecules, solid I₂ and Cl₂ molecules.", "Our list of phases has no other structure of this formula, so none was compared.", "The gap of a halide in r²SCAN+rVV10 is typically 25 to 35% too narrow, by our tests."], "values": {"formation_energy_eV_per_atom": -1.527, "energy_above_hull_meV_per_atom": 11, "cohesive_energy_eV_per_atom": 4.61, "band_gap_eV": 1.3, "gap_is_direct": false, "least_direct_gap_eV": 1.34, "density_g_per_cm3": 5.71, "volume_Å3_per_atom": 28.3, "magnetic_order": "none", "formation_energy_with_spin_orbit_eV_per_atom": -1.519, "band_gap_with_spin_orbit_eV": 1.24, "least_direct_gap_with_spin_orbit_eV": 1.26, "dimensions_of_bonding": 1, "is_polar": false, "nearest_neighbours_Å": {"Ta–O": 1.93, "Ta–Cl": 2.29, "Ta–I": 2.65}, "neighbours": {"Ta": "2 O at 1.93 Å (171° apart), 1 Cl at 2.29 Å and 3 I (1 at 2.65, 1 at 2.90 and 1 at 2.91 Å) [TaO₂ClI₃ octahedron, angles 80 to 102°]", "O": "2 Ta at 1.93 Å (171° apart)", "I1": "1 Ta at 2.65 Å", "I2": "2 Ta at 2.90 and 2.91 Å (100° apart)", "Cl": "1 Ta at 2.29 Å"}, "shortest_distances_of_other_pairs_Å": {"Ta–Ta": 3.84}, "lowest_mixture_of_other_formulas": [{"formula": "TaI5", "space_group": "Pnma", "share_of_atoms": 0.4, "formation_energy_eV_per_atom": -0.528, "structure_is_from": "the Materials Project"}, {"formula": "TaOCl3", "space_group": "P4_2/mnm", "share_of_atoms": 0.333, "formation_energy_eV_per_atom": -2.084, "structure_is_from": "the Materials Project"}, {"formula": "TaO2I", "space_group": "Cmcm", "share_of_atoms": 0.267, "formation_energy_eV_per_atom": -2.373, "structure_is_by_analogy": true}], "energy_above_that_mixture_meV_per_atom": 11}, "structure": {"cell": {"a": 13.842, "b": 3.843, "c": 11.9, "beta": 116.6}, "sites": [["Ta", "4i", 0.1236, 0, 0.1997], ["O", "4i", 0.3862, 0, 0.8132], ["I", "4i", 0.0972, 0, 0.4071], ["I", "4i", 0.11, 0, 0.9489], ["Cl", "4i", 0.308, 0, 0.2789]], "relaxed_in": "r²SCAN+rVV10", "before_relaxation": {"source": "a calculated one, made by putting other elements into a structure from the Materials Project or the Crystallography Open Database and relaxing it with the learned potential PET-OMat", "space_group": "C2/m", "cell": {"a": 15.207, "b": 3.877, "c": 13.138, "beta": 120.14}, "sites": [["Ta", "4i", 0.1131, 0, 0.1911], ["O", "4i", 0.3983, 0, 0.8236], ["I", "4i", 0.0853, 0, 0.3759], ["I", "4i", 0.1078, 0, 0.9662], ["Cl", "4i", 0.2878, 0, 0.2843]]}}, "notes_on_the_results": {"notes": ["DFT reaches this structure both by itself and after a learned potential has taken the relaxation's first steps. No distortion of lower symmetry was looked for, except any that an order of spins or orbitals brings, so the crystal may be unstable against one.", "Through its 2 O, 3 I and 1 Cl, Ta shares an edge with 1 Ta, and corners with 2 Ta (Ta–O–Ta 171°).", "The strongest bonds, judged by their lengths, form chains, and the shortest contact between those is I–Cl at 3.87 Å.", "No moments survive from a start with parallel spins.", "The band gap is indirect, from the zone-boundary point k = (1, 0, 0) to a point near k = (1, 0.13, 0). At their nearest, the two edges' k-points lie 0.22 Å⁻¹ apart. The least direct gap lies at the zone-boundary point k = (1, 0, 0). Here k is in the reciprocal axes of the conventional cell."]}, "run_times": {"relaxation_and_ground_state": ["The learned potential PET-MAD, first guess at the structure, which DFT may not use (10 atoms): 11 s on 4 vCPUs (AMD EPYC).", "r²SCAN+rVV10 single point, 3 runs (10 atoms): from 9 s (30 k-points) to 31 s (36 k-points, spin-polarised) on 4 vCPUs (Intel Xeon), summing to 64 s.", "r²SCAN+rVV10 relaxation, 3 runs (10 atoms): from 7 s (30 k-points, 5 steps) to 17 s (36 k-points, 9 steps) on 16 vCPUs, summing to 34 s.", "r²SCAN+rVV10 relaxation (10 atoms, 20 k-points, 6 steps): 18 s on 4 vCPUs (Intel Xeon).", "r²SCAN+rVV10 single point with band energies (10 atoms, 36 k-points, bands at 99 k-points): 10 s on 16 vCPUs (Intel Xeon).", "r²SCAN+rVV10 single point with band energies, 2 runs (10 atoms, 36 k-points): 13 s (bands at 10 k-points) and 21 s (bands at 40 k-points) on 4 vCPUs (Intel Xeon).", "r²SCAN+rVV10+SOC single point with band energies (10 atoms, 30 k-points, bands at 13 k-points): 13 s on 16 vCPUs (Intel Xeon).", "Together these used 24 vCPU-minutes."]}}